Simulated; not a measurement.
{"formula": "RbI", "space_group": "Fm-3m", "property": "relaxed structure and ground state", "method": {"name": "PBE0", "program": "dft", "in_general": "The crystal is relaxed with density functional theory in a plane-wave PAW code, using PBE0, a hybrid functional with a quarter of exact exchange, with spin. DFT starts from a learned potential's guess (PET-MAD or PET-OMat) where that lies near the starting structure, and from the starting structure too where the guess goes far. A few collinear magnetic orders are tried wherever a moment survives, and the relaxation keeps the starting symmetry unless such an order lowers it. All this is at 0 K, for perfectly ordered crystals, without zero-point energy, spin–orbit coupling, a Hubbard U or long-range dispersion forces. Here r²SCAN relaxes each crystal first and searches its magnetic orders. PBE0 then relaxes it again on a coarser k-mesh, and its energy is corrected to the usual mesh by the change that r²SCAN shows between the two. In HSE06, where we tested it, that leaves an error of about 2 meV per atom in an insulator, and up to 20 in a metal. Where both functionals give a crystal no moments and a gap of over 0.15 eV, and r²SCAN shows that the coarser mesh displaces its structure, that is corrected in the same way.", "caveats": ["Spin–orbit coupling, which is left out, may narrow this gap. In our tests on 207 iodides, pooled over methods from PBE and r²SCAN to hybrids and G₀W₀, it took 0.2 eV off the gap in the median, and up to 0.5."]}, "values": {"volume_Å3_per_atom": 51.59, "density_g_per_cm3": 3.42, "formation_energy_eV_per_atom": -1.668, "band_gap_eV": 5.49, "least_direct_gap_eV": 5.49, "magnetic_order": "none"}, "structure": {"cell": {"a": 7.445}, "sites": [["Rb", "4a", 0, 0, 0], ["I", "4b", 0.5, 0.5, 0.5]], "relaxed_in": "PBE0", "starting_structure": "a measured one from the Crystallography Open Database", "before_relaxation": {"space_group": "Fm-3m", "cell": {"a": 7.329}, "sites": [["Rb", "4a", 0, 0, 0], ["I", "4b", 0.5, 0.5, 0.5]]}}, "measured": ["Measured at an unlisted temperature: a = 7.342 Å (Wyckoff, Crystal Structures, volume 1, 1963; COD 9008710). The relaxed volume is 4.3% larger.", "The calculation began from the structure of COD 9009738 (the Crystallography Open Database).", "That cell is probably in kX units, and so 0.2% too short, which makes its volume 0.6% too small."], "notes_on_the_results": {"notes": ["Relaxed RbI: space group Fm-3m, 2 atoms in the primitive cell, 51.59 Å³ per atom, 3.42 g/cm³", "Neighbours: Rb has 6 I at 3.72 Å [RbI₆ octahedron]. I has 6 Rb at 3.72 Å.", "Formation energy: −1.668 eV per atom, from bcc Rb (space group Im-3m) and solid I₂ (space group Cmce).", "Magnetism: no moments.", "r²SCAN had relaxed the crystal to 50.66 Å³ per atom.", "Band gap (PBE0): 5.49 eV, direct, at Γ. Spin–orbit coupling, which is left out, may narrow this gap. In our tests on 207 iodides, pooled over methods from PBE and r²SCAN to hybrids and G₀W₀, it took 0.2 eV off the gap in the median, and up to 0.5. On this structure r²SCAN's gap is 4.41 eV, and direct."]}, "run_times": {"this_calculation": ["r²SCAN single point, 3 runs (2 atoms): from 1 s (3×3×3 k-mesh) to 8 s (5×5×5 k-mesh, spin-polarised) on 4 vCPUs (Intel Xeon), summing to 14 s.", "r²SCAN relaxation, 2 runs (2 atoms): 7 s (7×7×7 k-mesh, 2 steps) and 11 s (5×5×5 k-mesh, 4 steps) on 4 vCPUs (Intel Xeon).", "PBE0 relaxation (2 atoms, 3×3×3 k-mesh, 4 steps): 20 s on 16 vCPUs (Intel Xeon).", "r²SCAN single point with band energies, 2 runs (2 atoms, 5×5×5 k-mesh): 4 s (bands at 2 k-points) and 7 s (bands at 29 k-points) on 4 vCPUs (Intel Xeon).", "PBE0 single point (2 atoms, 4×4×4 k-mesh): 13 s on 16 vCPUs (Intel Xeon).", "Together these used 12 vCPU-minutes."]}}